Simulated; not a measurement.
{"material": "amorphous SiO₂/largely crystalline HfO₂ with an oxide layer of Tm", "family": "dipole layers between amorphous silica and largely crystalline hafnia", "design": {"dopant": "Tm", "codopant": null, "share": 50}, "added_cations_1e14_per_cm2": {"Tm": 7.26}, "method": "Learned potentials made this structure. NEP89 quenched the two films, and PET-MAD relaxed them, and then, with every mass set to 25 u, melted the middle of the stack at 5000 K, held it at 3200 K for 4.5 ps, cooled it to 1400 K in 9 ps and then to 100 K, and relaxed it. r²SCAN in our DFT code at 500 eV (PAW, Γ point, dipole correction) then relaxed it for up to 12 steps, towards 0.12 eV/Å. Atoms tagged 0 stayed where the potentials put them, and those tagged 2 moved as one body. The undoped stacks' and crystalline oxides' values were calculated beforehand in our DFT code, with the same PAW files. A threshold shift is the vacuum step of a blank, which is the same stack with a layer of HfO₂, less this stack's. The learned potential is poor for open 4f shells, so it melted Lu in place of Tm, and only the DFT relaxation tells the two apart. There Tm is trivalent, with its 4f electrons held in the core, so their levels are left out of the gap.", "check_against_measurements": "This method missed its check: for six elements, differences between mean shifts were 0.32 V off, where 0.25 was allowed and predicting no change gives 0.44. That supports a large change's direction, and not its size. The other quantities are unchecked. No measured shift was compared for Tm.", "limits": "There is no silicon channel, gate metal or fixed charge, and the layer was put at the interface by hand. The potentials have no explicit long-range electrostatics. PET-MAD's energies favour large dipoles more than r²SCAN's do, so it probably exaggerates differences between layers. The slab's free faces can set its gap. The melt's height is fixed by an assumed volume for each oxide, which the added thickness mostly repeats.", "note": "This is one small glass. Its step scatters from glass to glass by 0.6 to 1.2 V, depending on the layer, so only the mean of many is a prediction. A state's shares are as our DFT code divides it among the atoms, and another division would give other shares.", "caution": "Some of these results are doubtful; see the notes after them.", "zero_of_the_shifts": "The blank only adds HfO₂ to HfO₂, which should shift nothing, yet its vacuum step lies 0.26 ± 0.05 V from that of the stack with no layer, for an unknown cause. So the zero of these shifts is unsure by about that much, and those from the blank were mostly more negative than the measured ones.", "threshold_shift_of_all_cells_V": {"mean": -0.266, "standard_error": 0.083, "cells": 126, "mean_from_the_stack_with_no_layer": -0.01}, "r2SCAN": {"vacuum_step_hafnia_less_silica_eV": -0.111, "slab_gap_eV": 4.032, "highest_filled_state_shares": {"O": 0.94, "Si": 0.0, "Hf": 0.05, "Tm": 0.0}, "lowest_empty_state_shares": {"O": 0.42, "Si": 0.01, "Hf": 0.53, "Tm": 0.04}, "threshold_shift_V": -0.343, "largest_force_left_eV_per_angstrom": 0.04, "dopants": {"Tm": {"effective_coordination_number": 5.29, "oxygen_bond_angstrom": 2.213, "share_of_its_oxygens_on_Si": 0.38, "share_of_its_oxygens_on_Hf": 0.66}}, "Si_O_Si_bridges": 44, "oxygens_on_one_Si": 9, "O_O_bonds": 0}, "structure_from_the_learned_potentials": {"cell_angstrom": [10.5, 10.5, 30.0], "elements": "O O Si Si Si O O O Si O O Si O O Si O Si O Si Si O O O O O Si O Si O O O O Si O Si Si O O Si O O O O Si O O O O O O Si O O Si O O O O O O Si O Si O Si Si O O O Si Si O O O O O O O Hf O O Hf O Hf O Hf Hf O Hf O Hf Hf O O Hf O O O Hf O O O O O O Hf O O Hf O O Hf O O Hf O Hf O Hf O Hf Hf Hf O Hf O Hf O O O Hf O O O O O O O O O Hf O O Hf O O Tm Tm O O Tm Tm O Tm O O Tm O Tm O O O Tm O", "tags": "11100011100110011011101000011110000000100010011110101111001111101011100022111121112122111221121122212221122111211111211112212211121212112211111211111111111111111111", "positions_angstrom": [[5.112, 9.436, 11.086], [9.758, 0.345, 11.138], [0.415, 5.274, 11.204], [5.177, 0.056, 7.226], [10.236, 8.836, 7.612], [8.065, 0.122, 8.925], [4.355, 1.933, 16.809], [0.681, 8.591, 12.983], [7.599, 2.122, 11.635], [1.141, 4.42, 8.005], [4.697, 5.555, 6.045], [1.022, 3.556, 13.648], [0.34, 3.788, 10.638], [2.021, 5.082, 5.64], [1.091, 3.98, 6.439], [2.706, 9.443, 10.097], [3.833, 8.422, 10.825], [6.965, 6.523, 7.189], [9.046, 9.915, 10.044], [4.701, 5.407, 9.72], [1.188, 6.138, 10.039], [5.476, 10.496, 8.789], [8.008, 6.744, 9.578], [4.266, 1.364, 6.827], [8.49, 2.088, 7.196], [3.159, 6.142, 6.171], [2.283, 10.496, 5.855], [5.252, 0.389, 10.332], [0.872, 5.037, 12.807], [1.328, 1.435, 10.71], [4.395, 7.062, 9.998], [9.384, 10.019, 6.816], [2.674, 8.983, 6.369], [4.204, 9.258, 6.946], [2.622, 1.268, 6.839], [8.585, 3.684, 6.852], [8.774, 4.814, 8.033], [2.877, 6.382, 7.758], [2.464, 0.596, 9.938], [6.706, 0.15, 6.619], [2.934, 7.616, 5.487], [1.292, 8.655, 7.2], [1.945, 7.219, 14.58], [8.154, 0.487, 7.347], [1.854, 2.555, 6.26], [8.42, 8.74, 11.102], [3.254, 4.694, 9.615], [8.846, 2.454, 10.646], [5.391, 4.864, 11.066], [9.471, 7.399, 7.419], [6.442, 4.264, 15.137], [7.084, 4.106, 6.261], [7.195, 6.412, 12.07], [10.429, 2.204, 11.107], [6.386, 1.388, 10.877], [5.8, 4.959, 13.789], [10.009, 3.853, 6.006], [5.543, 4.683, 8.409], [5.554, 4.669, 16.419], [9.679, 6.325, 11.619], [8.304, 7.085, 11.108], [7.327, 3.627, 12.257], [2.242, 8.457, 13.498], [2.164, 1.002, 8.399], [6.413, 4.98, 12.299], [2.068, 5.464, 8.821], [0.07, 2.46, 12.788], [3.869, 1.216, 10.461], [6.527, 2.602, 15.046], [8.352, 6.4, 8.051], [6.032, 5.204, 6.935], [10.206, 9.215, 9.192], [9.356, 3.349, 22.868], [1.851, 10.209, 22.25], [10.164, 0.343, 18.806], [8.067, 4.562, 15.138], [3.385, 8.392, 16.968], [1.916, 6.96, 18.757], [3.293, 8.61, 22.698], [10.176, 3.389, 18.706], [7.698, 3.942, 20.764], [6.536, 5.888, 17.782], [9.935, 8.693, 24.513], [5.822, 3.652, 21.565], [1.881, 1.614, 24.174], [3.062, 1.573, 22.512], [3.667, 8.699, 18.943], [5.034, 5.727, 21.633], [3.368, 5.202, 18.825], [4.11, 3.391, 22.664], [8.668, 1.43, 22.664], [0.509, 0.198, 20.629], [7.039, 6.996, 16.346], [6.792, 4.765, 23.409], [6.086, 0.063, 21.541], [10.415, 8.659, 20.195], [9.747, 7.043, 22.627], [7.194, 7.756, 24.439], [5.918, 6.629, 23.488], [2.826, 8.309, 20.745], [9.862, 10.184, 22.373], [1.486, 3.565, 22.375], [1.962, 8.661, 24.328], [6.731, 2.084, 22.468], [0.142, 3.643, 15.031], [0.608, 6.936, 24.088], [1.705, 6.825, 22.389], [6.362, 1.938, 18.513], [6.158, 7.437, 20.537], [2.364, 5.114, 20.575], [1.874, 5.04, 24.397], [4.212, 2.01, 18.933], [2.042, 1.647, 20.651], [10.413, 6.288, 16.155], [10.372, 0.325, 16.754], [4.801, 1.623, 20.848], [8.701, 5.253, 22.629], [4.894, 3.981, 19.523], [0.934, 3.468, 20.282], [7.989, 1.201, 12.904], [0.868, 6.939, 20.536], [3.005, 5.186, 22.689], [0.493, 3.398, 24.069], [2.635, 5.269, 16.926], [8.364, 8.552, 23.034], [9.877, 1.432, 24.356], [1.673, 7.222, 16.639], [7.837, 4.444, 18.114], [9.994, 1.968, 20.928], [7.361, 10.346, 23.032], [6.595, 1.327, 16.651], [9.898, 5.223, 24.409], [10.277, 5.254, 20.801], [5.378, 8.401, 22.251], [7.424, 6.764, 22.028], [3.38, 0.118, 18.563], [3.923, 6.776, 23.75], [4.289, 0.034, 22.936], [8.049, 10.064, 17.151], [7.551, 8.953, 21.061], [8.279, 2.684, 19.329], [7.498, 7.251, 19.06], [5.402, 9.254, 19.786], [0.669, 10.282, 23.962], [8.644, 2.133, 16.747], [9.629, 0.488, 14.884], [9.525, 4.422, 16.826], [2.655, 3.17, 16.192], [4.842, 6.718, 18.89], [0.633, 8.998, 16.701], [7.302, 8.82, 15.604], [9.506, 9.935, 13.101], [3.172, 7.936, 12.227], [10.259, 6.824, 14.06], [2.838, 9.729, 14.228], [8.66, 8.246, 14.053], [8.764, 2.445, 14.503], [2.501, 3.226, 14.069], [3.421, 10.407, 16.13], [7.778, 0.854, 20.375], [5.682, 10.233, 15.828], [1.591, 1.29, 16.431], [8.459, 9.366, 19.203], [2.538, 3.265, 18.642]]}, "structure_after_r2SCAN": {"cell_angstrom": [10.5, 10.5, 30.0], "elements": "O O Si Si Si O O O Si O O Si O O Si O Si O Si Si O O O O O Si O Si O O O O Si O Si Si O O Si O O O O Si O O O O O O Si O O Si O O O O O O Si O Si O Si Si O O O Si Si O O O O O O O Hf O O Hf O Hf O Hf Hf O Hf O Hf Hf O O Hf O O O Hf O O O O O O Hf O O Hf O O Hf O O Hf O Hf O Hf O Hf Hf Hf O Hf O Hf O O O Hf O O O O O O O O O Hf O O Hf O O Tm Tm O O Tm Tm O Tm O O Tm O Tm O O O Tm O", "tags": "11100011100110011011101000011110000000100010011110101111001111101011100022111121112122111221121122212221122111211111211112212211121212112211111211111111111111111111", "positions_angstrom": [[5.13, 9.466, 11.08], [9.793, 0.408, 11.083], [0.413, 5.337, 11.154], [5.177, 0.056, 7.226], [10.236, 8.836, 7.612], [8.065, 0.122, 8.925], [4.404, 2.097, 16.751], [0.72, 8.66, 12.922], [7.609, 2.179, 11.594], [1.141, 4.42, 8.005], [4.697, 5.555, 6.045], [1.052, 3.651, 13.573], [0.317, 3.856, 10.578], [2.021, 5.082, 5.64], [1.091, 3.98, 6.439], [2.724, 9.483, 10.092], [3.855, 8.452, 10.798], [6.965, 6.523, 7.189], [9.063, 9.944, 10.038], [4.703, 5.436, 9.709], [1.186, 6.194, 9.991], [5.476, 10.496, 8.789], [8.006, 6.778, 9.565], [4.266, 1.364, 6.827], [8.49, 2.088, 7.196], [3.159, 6.142, 6.171], [2.283, 10.496, 5.855], [5.261, 0.42, 10.328], [0.919, 5.117, 12.723], [1.349, 1.514, 10.686], [4.409, 7.096, 9.959], [9.384, 10.019, 6.816], [2.674, 8.983, 6.369], [4.204, 9.258, 6.946], [2.622, 1.268, 6.839], [8.585, 3.684, 6.852], [8.774, 4.814, 8.033], [2.877, 6.382, 7.758], [2.476, 0.634, 9.946], [6.706, 0.15, 6.619], [2.934, 7.616, 5.487], [1.292, 8.655, 7.2], [1.974, 7.304, 14.529], [8.154, 0.487, 7.347], [1.854, 2.555, 6.26], [8.426, 8.791, 11.094], [3.254, 4.714, 9.626], [8.847, 2.499, 10.59], [5.406, 4.901, 11.046], [9.471, 7.399, 7.419], [6.472, 4.401, 15.1], [7.084, 4.106, 6.261], [7.202, 6.469, 12.049], [10.433, 2.266, 11.061], [6.397, 1.433, 10.843], [5.785, 5.036, 13.744], [10.009, 3.853, 6.006], [5.543, 4.683, 8.409], [5.582, 4.821, 16.375], [9.682, 6.38, 11.579], [8.307, 7.142, 11.091], [7.356, 3.688, 12.226], [2.277, 8.522, 13.441], [2.164, 1.002, 8.399], [6.426, 5.034, 12.272], [2.068, 5.464, 8.821], [0.086, 2.545, 12.736], [3.884, 1.254, 10.451], [6.573, 2.744, 15.002], [8.352, 6.4, 8.051], [6.032, 5.204, 6.935], [10.206, 9.215, 9.192], [9.402, 3.548, 22.785], [1.896, 10.409, 22.166], [10.192, 0.538, 18.719], [8.089, 4.724, 15.066], [3.443, 8.559, 16.884], [1.966, 7.149, 18.682], [3.339, 8.809, 22.615], [10.228, 3.584, 18.633], [7.735, 4.107, 20.666], [6.577, 6.069, 17.731], [9.981, 8.893, 24.43], [5.87, 3.848, 21.489], [1.927, 1.814, 24.091], [3.108, 1.773, 22.428], [3.717, 8.891, 18.862], [5.081, 5.935, 21.547], [3.411, 5.397, 18.756], [4.156, 3.591, 22.581], [8.714, 1.63, 22.58], [0.554, 0.396, 20.546], [7.054, 7.157, 16.27], [6.838, 4.965, 23.325], [6.128, 0.26, 21.469], [10.469, 8.861, 20.118], [9.793, 7.243, 22.544], [7.24, 7.956, 24.356], [5.964, 6.829, 23.404], [2.878, 8.505, 20.662], [9.907, 10.384, 22.29], [1.532, 3.765, 22.291], [2.008, 8.861, 24.245], [6.769, 2.266, 22.374], [0.143, 3.832, 14.919], [0.654, 7.135, 24.005], [1.75, 7.024, 22.306], [6.397, 2.126, 18.455], [6.195, 7.627, 20.468], [2.402, 5.318, 20.492], [1.92, 5.24, 24.314], [4.251, 2.196, 18.864], [2.088, 1.846, 20.557], [10.449, 6.469, 16.141], [10.454, 0.526, 16.688], [4.828, 1.802, 20.77], [8.747, 5.452, 22.546], [4.924, 4.168, 19.468], [0.98, 3.666, 20.205], [8.027, 1.271, 12.856], [0.91, 7.136, 20.464], [3.051, 5.385, 22.606], [0.539, 3.597, 23.985], [2.691, 5.474, 16.846], [8.41, 8.752, 22.951], [9.923, 1.632, 24.273], [1.736, 7.391, 16.58], [7.875, 4.621, 18.035], [10.04, 2.167, 20.842], [7.407, 10.546, 22.949], [6.636, 1.472, 16.617], [9.943, 5.423, 24.326], [10.324, 5.449, 20.732], [5.424, 8.6, 22.168], [7.471, 6.963, 21.945], [3.402, 0.294, 18.472], [3.969, 6.976, 23.666], [4.335, 0.233, 22.853], [8.006, 10.251, 17.09], [7.589, 9.138, 20.987], [8.333, 2.844, 19.247], [7.544, 7.426, 18.992], [5.46, 9.442, 19.684], [0.715, 10.482, 23.879], [8.693, 2.305, 16.687], [9.631, 0.617, 14.85], [9.567, 4.582, 16.766], [2.757, 3.371, 16.126], [4.889, 6.898, 18.808], [0.728, 9.215, 16.611], [7.302, 8.989, 15.513], [9.572, 10.036, 13.078], [3.206, 7.951, 12.194], [10.28, 6.899, 14.039], [2.885, 9.81, 14.137], [8.717, 8.354, 14.008], [8.781, 2.583, 14.436], [2.527, 3.318, 13.994], [3.453, 10.567, 16.045], [7.838, 1.027, 20.287], [5.679, 10.411, 15.76], [1.641, 1.495, 16.325], [8.48, 9.554, 19.13], [2.594, 3.462, 18.536]]}, "notes_on_the_results": {"known_limit": "Where our DFT code holds a lanthanide's 4f shell in the core, it uses pslibrary's PAW files with an added f projector. That projector was set by agreement with VASP, so a repeat in VASP isn't wholly independent. "}, "run_times": ["melt and quench of 2 cells with the learned potential PET-MAD, 64 runs (164 atoms): 2,026 to 4,630 s each on 4 vCPUs (AMD EPYC, Intel Xeon).", "r²SCAN relaxation in our DFT code, 127 runs (164 atoms): 117 to 1,345 s each on 16 vCPUs (AMD EPYC, Intel Xeon).", "HSE06 single point in our DFT code, 4 runs (164 atoms): 503 to 930 s each on 16 vCPUs (AMD EPYC, Intel Xeon)."]}